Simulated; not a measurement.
{"formula": "KBiS2", "space_group": "R-3m", "property": "dielectric response", "method": {"name": "r²SCAN perturbation theory for the field, and r²SCAN+rVV10 finite displacements for the vibrations, at 0 K", "program": "dft", "known_error": "In our tests of r²SCAN on salts of Pb or Bi, without spin–orbit coupling, the static permittivity was typically 17% from the measured one and up to 68% (12 crystals), and no electronic permittivity under 10 was compared with a measurement."}, "notes": ["The indices and the reflectance, at normal incidence, hold well below the gap and above the vibrations, and the polarisability is by Clausius and Mossotti's relation. A single permittivity is a mean over directions, and the single index and the reflectance follow from the mean electronic permittivity. The principal indices are listed lowest first, and the birefringence is their spread.", "Tensors have x along a and y in the plane of a and b, and a Born tensor is that of the atom at its site's listed position, with a row for each direction of the field.", "The listed frequencies are harmonic, at Γ and transverse, with each degenerate set given once. Stability away from Γ wasn't calculated.", "The remaining notes are on the crystal's structure and ground state.", "Without spin–orbit coupling, the gap in r²SCAN+rVV10 of a compound of Pb, Bi or Po can be far wider than the real one, as it is in PbTe and Bi₂Te₃.", "With spin–orbit coupling a gap in r²SCAN+rVV10 is usually too narrow, so it needn't be nearer the real one than the gap without."], "caution": "The crystal's structure or ground state is in some doubt; see the notes after the results.", "values": {"static_permittivity": 41.0, "electronic_permittivity": 6.95, "ionic_permittivity": 34.1, "refractive_index": 2.64, "principal_refractive_indices": [2.108, 2.864, 2.864], "birefringence": 0.756, "reflectance_below_the_gap": 0.202, "electronic_polarisability_Å3_per_formula_unit": 17.0, "static_permittivity_tensor": [[57.7, 0, 0], [0, 57.7, 0], [0, 0, 7.75]], "electronic_permittivity_tensor": [[8.2, 0, 0], [0, 8.2, 0], [0, 0, 4.44]], "born_charges_e": [{"site": "K", "mean": 1.24, "tensor": [[0.94, 0, 0], [0, 0.94, 0], [0, 0, 1.83]]}, {"site": "Bi", "mean": 4.6, "tensor": [[6.09, 0, 0], [0, 6.09, 0], [0, 0, 1.61]]}, {"site": "S", "mean": -2.92, "tensor": [[-3.52, 0, 0], [0, -3.52, 0], [0, 0, -1.72]]}], "infrared_active_frequencies_cm-1": [66, 145, 154, 227], "permittivity_that_each_adds": [23.7, 9.25, 0.49, 0.62], "other_optical_frequencies_cm-1": [216, 258], "highest_polar_longitudinal_frequency_cm-1": 277}, "structure": {"cell": {"a": 4.105, "c": 22.032}, "sites": [["K", "3a", 0, 0, 0], ["Bi", "3b", 0, 0, 0.5], ["S", "6c", 0, 0, 0.2382]], "relaxed_in": "r²SCAN+rVV10", "starting_structure": "a measured one from the Crystallography Open Database"}, "ground_state": {"method": "r²SCAN+rVV10", "program": "dft", "energy_above_hull_meV_per_atom": 0, "magnetic_order": "none"}, "notes_on_the_results": {"notes": ["Of the 34.1 that the ions add to the mean permittivity, 23.7 comes from the vibration at 66 cm⁻¹ (kinetic energy 43% K, 32% Bi and 26% S) and 9.25 from that at 145 cm⁻¹ (54% S and 45% K). The polar vibrations' mean frequency, weighted by what each adds and taken over inverse squares, is 76 cm⁻¹.", "The lowest optical vibration's kinetic energy is 43% K, 32% Bi and 26% S, and the highest one's 100% S.", "The structure's symmetry forbids piezoelectricity.", "The remaining notes are on the crystal's structure and ground state.", "Learned potentials relaxed some other structures of this formula and put them higher, and DFT didn't calculate them, so one may still be lower."]}, "run_times": {"this_property": ["r²SCAN+rVV10 finite-difference Γ-point phonons with their ground state (4 atoms, 196 k-points): 11 s on 16 vCPUs (AMD EPYC).", "r²SCAN DFPT permittivity and Born charges with their ground state (4 atoms, 196 k-points, further k-points of its own for the field's response): 22 s on 4 vCPUs (AMD EPYC).", "Together these used 4.4 vCPU-minutes."]}}